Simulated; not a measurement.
{"formula": "Y2HfO5", "space_group": "Cmcm", "property": "orbital make-up of the electronic states", "method": {"name": "r²SCAN, with Löwdin's projections of the states", "program": "our DFT code", "known_error": "In our tests on 61 crystals, our DFT code and VASP agreed within 0.05 eV on a centre and 1 point on a share nine times in ten, but another choice of orbitals often changes a share by 10 to 60% of itself, and typically moves a centre by 0.1 eV, or by 0.3 for an early metal's d and 0.7 for a metal's p."}, "notes": ["Our DFT code projects the states on free atoms' orbitals, made orthogonal by Löwdin's method, and our own script averages over energy, so counts and shares are approximate.", "A shell's centre is the mean energy of the middle 80% of its filled states, over all its element's atoms, and its marks are the means around their 10% and 90% points. Its count includes its share of the bonds, so a formally empty shell has one too.", "What a shell has below the lowest energy that is counted, as in the 2s bands of N, O and F, is left out, so its count can be short.", "Energies are from the valence-band top, and states are counted down to −12 eV. A shell may have gaps between its marks, so its centre is a mean and needn't be a level. Weight in a distant band can pull a mark far out, and the centre too.", "The shares of the highest filled and the lowest empty state are means over any states that are degenerate with them. Those within 0.3 eV can differ, since a flatter band nearby can outweigh that state.", "The d shell of Y is wide enough to take in part of the neighbours' states, so its weight in the filled states can be too high.", "These states are calculated without spin–orbit coupling, which would split Hf 5d.", "The remaining notes are on the crystal's structure and ground state.", "The gap in r²SCAN is typically 20 to 30% too narrow, by our tests."], "caution": "Some of these results are doubtful; see the notes after them.", "structure": {"cell": {"a": 4.09, "b": 11.188, "c": 10.835}, "sites": [["Y", "8f", 0, 0.1395, 0.0662], ["Hf", "4c", 0, 0.8231, 0.25], ["O", "4c", 0, 0.2653, 0.25], ["O", "8f", 0, 0.0486, 0.6191], ["O", "8f", 0, 0.2909, 0.5875]], "relaxed_in": "r²SCAN", "starting_structure": "a calculated one from the Materials Project"}, "values": {"filled_shells": {"Y 4d": {"electrons_per_atom": 1.2, "centre_eV": -2.12, "lower_mark_eV": -3.3, "upper_mark_eV": -0.8}, "Hf 5d": {"electrons_per_atom": 1.7, "centre_eV": -2.59, "lower_mark_eV": -3.3, "upper_mark_eV": -1.3}, "O 2p": {"electrons_per_atom": 4.9, "centre_eV": -1.62, "lower_mark_eV": -3.1, "upper_mark_eV": -0.4}}, "shares_within_0.3_eV_of_the_valence_band_top_percent": {"O 2p": 94, "Y 4d": 2, "the rest": 3}, "shares_within_0.3_eV_of_the_conduction_band_bottom_percent": {"Y 4d": 15, "O 2p": 4, "Hf 5d": 3, "the rest": 79}, "shares_of_the_highest_filled_state_percent": {"O 2p": 97, "Y 4d": 1, "the rest": 2}, "shares_of_the_lowest_empty_state_percent": {"Y 4d": 12, "Hf 5d": 3, "O 2p": 1, "the rest": 84}}, "ground_state": {"method": "r²SCAN", "program": "our DFT code", "energy_above_hull_meV_per_atom": 50, "magnetic_order": "none"}, "notes_on_the_results": {"notes": ["The rest of the states lies in shells that aren't named, such as most elements' outer s, or in no orbital, as between the atoms. At the conduction-band bottom it is so large that the named shells are a poor description. Most metals' empty p shells aren't projected on, so their neighbours' counts and shares take in part of that weight.", "The remaining notes are on the crystal's structure and ground state.", "Another structure of this formula, one from the Materials Project in space group Pnma, lies 18 meV per atom below the crystal."]}, "run_times": {"this_property": ["Our DFT code, r²SCAN single point with density of states (16 atoms, 147 k-points, 1,125-point k-mesh for the density of states): 40 s on 16 vCPUs (Intel Xeon)."]}}